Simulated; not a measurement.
{"formula": "Sr3Cu2Zn9", "space_group": "Immm", "property": "Bader charges", "method": {"name": "r²SCAN, with Bader's analysis of the density", "program": "our DFT code", "known_error": "In our tests on over 100 crystals, our DFT code's and VASP's mean charges of an element differed by 0.01 e in the median, and by about 0.3 e at most, in perchlorates, where our DFT code's match a calculation with all the electrons."}, "notes": ["Sites are numbered by element in the order of the structure's list, and are given only where an element's atoms differ by 0.05 e or more.", "A Bader charge is not an oxidation state: in a salt it's usually smaller, and in an alloy it also counts how the atoms share the space.", "Our own script averages the atoms' charges, and gives any maximum of the density on a bond between two like atoms of a non-metal or metalloid to those atoms.", "Electrons between the atoms, as in an electride, count as an atom's unless the density has a maximum there."], "caution": "The crystal's structure or ground state is in some doubt; see the notes after the results.", "values": {"mean_charges_e": {"Sr": 1.34, "Cu": -0.43, "Zn": -0.35}, "charges_of_unlike_sites_e": {"Zn1": -0.37, "Zn2": -0.3, "Zn3": -0.41}, "mean_basin_volumes_Å3": {"Sr": 20.3, "Cu": 18.4, "Zn": 20.5}}, "structure": {"cell": {"a": 4.32, "b": 10.467, "c": 12.48}, "sites": [["Sr", "2a", 0, 0, 0], ["Sr", "4i", 0, 0, 0.3077], ["Cu", "4h", 0, 0.2378, 0.5], ["Zn", "2d", 0.5, 0, 0.5], ["Zn", "8l", 0, 0.2863, 0.1049], ["Zn", "8l", 0, 0.3116, 0.3123]], "relaxed_in": "r²SCAN", "starting_structure": "a calculated one from the Alexandria database"}, "ground_state": {"method": "r²SCAN", "program": "our DFT code", "energy_above_hull_meV_per_atom": 45, "magnetic_order": "none"}, "notes_on_the_results": {"notes": ["The remaining notes are on the crystal's structure and ground state.", "The crystal's relaxation moved far from the starting structure."]}, "run_times": {"this_property": ["Our DFT code, r²SCAN single point with Bader charges (14 atoms, 324 k-points): 17 s on 16 vCPUs (AMD EPYC)."]}}